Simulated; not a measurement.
{"formula": "LaCeO2Te", "space_group": "I4mm", "property": "relaxed structure and formation energy", "method": {"name": "r²SCAN", "program": "dft", "known_error": "On oxides and halides in our tests, it missed measured formation enthalpies by 0.07 eV per atom and volumes by 1% on average. Its competing phases and elements may have used any of our builds. Put on one zero, their energies agreed within 0.13 meV per atom in nine of ten, but about one magnetic run in fifty ended in another state."}, "notes": ["A learned potential took the relaxation's first steps, and DFT finished it. No distortion of lower symmetry was looked for, except any that an order of spins or orbitals brings, so the crystal may be unstable against one.", "The values with spin–orbit coupling rest on a further run, with no atom moved and the spins started along c. All the others leave it out.", "The hull is built from a list of measured and predicted phases of these elements, in the same method. Most of those were relaxed by a learned potential and then loosely by DFT, which in a few left the potential's cell as it was.", "The formation energy is relative to double hcp La, fcc Ce, O₂ molecules and trigonal Te.", "Our list of phases has no other structure of this formula, so none was compared.", "r²SCAN leaves the 4f electron of trivalent Ce at the Fermi level, which can make an insulator a metal. A partly filled 4f shell has several states in r²SCAN, and a calculation can end in one that is up to 0.1 eV per atom above the lowest.", "Beside the open 4f shell of trivalent Ce, Eu or Yb, the gap in r²SCAN usually opens at the 4f levels, and was 4 to 8 times too narrow in our tests on five oxides.", "r²SCAN can choose the wrong magnetic order, or give one to a crystal that really has none.", "The moment on Ce is the spin alone, without the orbital moment, which opposes the spin and is usually larger."], "caution": "Some of these results are doubtful; see the notes after them.", "values": {"formation_energy_eV_per_atom": -3.257, "energy_above_hull_meV_per_atom": 1, "cohesive_energy_eV_per_atom": 6.43, "band_gap_eV": 0.63, "gap_is_direct": false, "least_direct_gap_eV": 0.65, "density_g_per_cm3": 6.61, "volume_Å3_per_atom": 22.02, "magnetic_order": "ferromagnetic", "kind_of_order_is_decided_in_this_method": false, "net_moment_μB_per_formula_unit": 1.0, "formation_energy_with_spin_orbit_eV_per_atom": -3.253, "band_gap_with_spin_orbit_eV": 0.6, "dimensions_of_bonding": 3, "is_polar": true, "nearest_neighbours_Å": {"Ce–O": 2.36, "La–O": 2.39, "Ce–Te": 3.57}, "neighbours": {"La": "4 O at 2.39 Å and 4 Te at 3.57 Å [LaO₄Te₄ square antiprism]", "Ce": "4 O at 2.36 Å and 4 Te at 3.57 Å [CeO₄Te₄ square antiprism]", "O": "2 Ce at 2.36 Å and 2 La at 2.39 Å", "Te": "4 Ce at 3.57 Å and 4 La at 3.57 Å"}, "shortest_distances_of_other_pairs_Å": {"La–Ce": 3.76}, "lowest_mixture_of_other_formulas": [{"formula": "Ce2O2Te", "space_group": "I4/mmm", "share_of_atoms": 0.5, "formation_energy_eV_per_atom": -3.214, "structure_is_from": "the Materials Project"}, {"formula": "La2O2Te", "space_group": "I4/mmm", "share_of_atoms": 0.5, "formation_energy_eV_per_atom": -3.302, "structure_is_from": "the Materials Project"}], "energy_above_that_mixture_meV_per_atom": 1}, "structure": {"cell": {"a": 4.105, "c": 13.071}, "sites": [["La", "2a", 0, 0, 0], ["Ce", "2a", 0, 0, 0.3177], ["O", "4b", 0, 0.5, 0.4069], ["Te", "2a", 0, 0, 0.6591]], "relaxed_in": "r²SCAN", "before_relaxation": {"source": "a calculated one from the Open Quantum Materials Database", "space_group": "I4mm", "cell": {"a": 4.104, "c": 13.019}, "sites": [["La", "2a", 0, 0, 0], ["Ce", "2a", 0, 0, 0.3155], ["O", "4b", 0, 0.5, 0.4098], ["Te", "2a", 0, 0, 0.6592]]}}, "notes_on_the_results": {"notes": ["Through its 4 O and 4 Te, La shares faces with 4 La and 1 Ce, edges with 8 Ce, and corners with 4 La and 4 Ce. Through its 4 O and 4 Te, Ce shares faces with 1 La and 4 Ce, edges with 8 La, and corners with 4 La and 4 Ce.", "The magnetic order is undecided, since an order that lay near or below parallel spins in rougher runs has no final run on this structure.", "A distortion to a lower symmetry strains the crystal by up to 0.3% and shifts atoms by up to 0.03 Å, which is averaged out in the structure that is given. Before that averaging, Ce has 4 O (1 at 2.33, 2 at 2.36 and 1 at 2.39 Å).", "The band gap is indirect, from a point near k = (0.18, 0, 0.66) to the zone-boundary point k = (0, 0, 1). Both edges of the gap belong to the majority spin. The least direct gap within one spin lies at the zone-boundary point k = (0, 0, 1). Here k is in the reciprocal axes of the conventional cell."]}, "run_times": {"relaxation_and_ground_state": ["The learned potential PET-MAD, first guess at the structure, which DFT may not use (5 atoms): 10 s on 4 vCPUs (AMD EPYC).", "r²SCAN single point, 10 runs (spin-polarised): from 20 s (5 atoms, 147 k-points, light settings) to 4.0 min (5 atoms, 405 k-points) on 4 vCPUs (Intel Xeon), summing to 9.8 min.", "r²SCAN single point, 4 runs (10 atoms, spin-polarised): from 31 s to 83 s (both of those: 144 k-points, light settings) on 16 vCPUs, summing to 3.8 min.", "r²SCAN relaxation (5 atoms, 200 k-points, spin-polarised, 6 steps): 2.0 min on 4 vCPUs (Intel Xeon).", "r²SCAN relaxation (10 atoms, 108 k-points, spin-polarised, 8 steps): 4.3 min on 16 vCPUs (Intel Xeon).", "r²SCAN single point (5 atoms, 147 k-points, light settings): 6 s on 4 vCPUs (Intel Xeon).", "r²SCAN single point with band energies (5 atoms, 405 k-points, bands at 298 k-points, spin-polarised): 2.0 min on 16 vCPUs (Intel Xeon).", "r²SCAN single point with band energies, 2 runs (5 atoms, spin-polarised): 96 s (96 k-points, bands at 18 k-points) and 4.5 min (405 k-points, bands at 15 k-points) on 4 vCPUs (Intel Xeon).", "r²SCAN+SOC single point with band energies (5 atoms, 96 k-points, bands at 18 k-points): 4.7 min on 4 vCPUs (Intel Xeon).", "Together these used 4.2 vCPU-hours."]}}